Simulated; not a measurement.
{"film": "amorphous In–Ga oxide (In:Ga = 1:2)", "defect": "an oxygen vacancy", "method": "Plane-wave PAW DFT in VASP 6.6.1, with the potentials In_d, Ga_d_GW, Zn, O and H, at 450 eV, in a periodic amorphous cell of about 72 metal atoms, made self-consistent at the one k-point (¼, ¼, ¼). Each run begins with a rough one in PBEsol, which in a charged cell gives a BRMIX warning, as it starts from neutral atoms. Every run is a single point at a structure that r²SCAN relaxed in our DFT code, in a cell that a learned potential had quenched. A defect's structure is a minimum from a search about one site. It needn't be the lowest there, nor its charge the stable one. The cell has one defect for about 100 O, and a uniform background cancels any charge. Its O are matched to the perfect film's by the least movement, which also names any vacant site, and a distance from the defect is from the nearest of that site and its H. r²SCAN and LAK are meta-GGAs, and HSE06 is a screened hybrid. A quadrupole coupling, as NMR sees it, is C_Q = eQV_zz/h, where V_zz is the largest principal value in size of the electric field gradient at the nucleus, with the atoms at rest and no spin. η is that tensor's asymmetry, from 0 to 1, and near 1 the sign of C_Q means little. Q is 2.85783 for ²H, −25.58 for ¹⁷O, 772 for ¹¹⁵In, 107 for ⁷¹Ga and 122 for ⁶⁷Zn, in mb (Pyykkö, Mol. Phys. 116, 1328, 2018), the last good to 8%. The cores are frozen, so their polarisation is left out. The atoms described are any H, any hydroxyl's O, the nearest metal to any H on metal and, where electrons are trapped, the nearby metal or pair of metals whose spheres gain most s electrons in r²SCAN. Beside an H, those must also match the metals that hold the electrons in our DFT code. If that leaves no O or no metal, the most changed one is added, which is that within 4 Å whose 1s level the defect moves most, up or down. In, Ga and Zn count as bonded to O within 2.65, 2.35 and 2.5 Å, and to H within 2.45, 2.2 and 2.25, and H to O within 1.3.", "film's_making": "The film is modelled by 8 cubic, periodic and stoichiometric cells of 180 atoms, with no surface and no hydrogen of their own. A learned potential cooled each from a melt, at 10 K/ps from 1,900 to 700 K, at no pressure. r²SCAN relaxed the cells to zero pressure, though a cube keeps a shear stress of about 1 GPa, and aged them: it put a vacancy (neutral, and +2) or a proton at each O, or a hydride beside each metal atom, relaxed, undid that and relaxed again, and kept any form that was over 0.04 eV lower with no O–O or metal–metal bond. A wider search can still find lower ones. A sputtered or ALD film isn't made so, and its structure may differ.", "known_errors": "Against PySCF's r²SCAN with all electrons in 11 small molecules, the gradients at In, Ga and Zn were on average 10 to 12% too small with the usual potentials, and 2 to 4% with semicore ones, which free the next s and p shells. With either they were about 4% too small at O, and 3% too large at H. In four cells of amorphous InGaZnO₄, semicore potentials raised In's by 10%, Ga's by 9% and Zn's by 4%. No value here is corrected for that. In five defects' cells with the usual potentials, a cutoff of 600 eV or four k-points moved an element's in r²SCAN by under 1% on average. No larger cell was tried, and no second code has repeated a film.", "lab_check": "Against seven measured couplings of Zn, Ga and O in crystalline oxides and hydroxides, r²SCAN's median miss was 20%, which misses our bar of 15%, LAK's 20% and HSE06's 18%. r²SCAN's were 20 to 26% too small at three Ga, 43% at the one Zn, and up to 17% too large at three O. With semicore potentials, which we tried afterwards, its median miss was 18%. We found none at In or H, or in a film.", "series": "Quadrupole couplings: oxygen vacancies in amorphous In–Ga oxide (In:Ga = 1:2)", "cell": {"name": "cell 1, site 152", "atoms_with_no_defect": "In24 Ga48 O108", "side_Å": 13.02, "film's_density_g/cm³": 5.82}, "charge": "+2", "metals_about_the_vacant_site_in_the_perfect_film": "InGa2", "atoms_within_4_Å_of_the_defect_or_described_below,_by_their_numbers_in_this_cell,_xyz_in_Å": "the vacant site: 0.00 0.00 0.00; Ga 27: -1.16 0.57 -1.23; O 94: 0.14 1.82 -0.72; Ga 52: 0.17 0.42 2.14; O 107: -0.35 -0.91 -1.99; O 124: 1.73 1.14 1.49; O 137: -1.42 1.25 1.78; In 2: 2.22 1.43 -0.59; O 132: 0.20 -1.43 2.55; O 90: -2.93 0.59 -0.39; O 159: -2.24 -1.52 1.48; O 77: -0.37 -3.19 0.09; Ga 38: 0.57 -3.07 -1.53; Ga 61: -3.09 0.13 1.64; O 136: 2.25 0.75 -2.59; O 110: -1.83 1.78 -2.49; Ga 42: -2.20 -2.84 0.19; O 149: 2.34 -2.66 -1.33; Ga 35: -1.72 3.08 1.41; O 91: -2.91 -2.11 -1.31; In 13: 1.01 -0.44 -3.73", "about_this_form": ["The film doesn't go back once this defect is undone, so its changes include a lasting rearrangement."], "nuclei": [{"nucleus": "¹⁷O of atom 91", "is": "the most changed O within 4 Å", "neighbours_(and_how_many_O_each_metal_has)": "Ga at 1.81 Å (4 O), In at 2.10 Å (6 O), In at 2.11 Å (6 O)", "from_the_defect_Å": 3.83, "in_the_perfect_film": "Ga at 1.86 Å (4 O), Ga at 2.12 Å (5 O), In at 2.18 Å (6 O), In at 2.20 Å (6 O)", "moved_from_there_Å": 0.47, "in_the_perfect_film_in_r²SCAN": {"C_Q_MHz": -2.68, "η": 0.54}, "C_Q_MHz": {"r²SCAN": 5.93, "LAK": 5.6, "HSE06": 6.15}, "η": {"r²SCAN": 0.56, "LAK": 0.57, "HSE06": 0.54}}, {"nucleus": "⁷¹Ga of atom 42", "is": "the most changed metal within 4 Å", "neighbours": "O at 1.81, 1.84, 1.87 and 1.87 Å; nearest metal Ga at 3.10 Å", "from_the_defect_Å": 3.6, "in_the_perfect_film": "O at 1.85, 1.85, 1.86 and 1.86 Å; nearest metal Ga at 3.16 Å", "moved_from_there_Å": 0.12, "in_the_perfect_film_in_r²SCAN": {"C_Q_MHz": -13.6, "η": 0.94}, "C_Q_MHz": {"r²SCAN": -10.9, "LAK": -11.0, "HSE06": -11.5}, "η": {"r²SCAN": 0.43, "LAK": 0.42, "HSE06": 0.42}}], "other_atoms_within_4_Å": {"columns": "the atom (and its neighbours), its distance from the defect in Å, C_Q in MHz in the perfect film in r²SCAN, the same here in r²SCAN, LAK and HSE06, and η here in r²SCAN", "rows": ["Ga 27 (4 O, was 5 O) 1.79 -11.8 16.9 17.0 17.7 0.59", "O 94 (In2Ga) 1.96 5.00 5.49 5.16 5.68 0.49", "Ga 52 (4 O) 2.19 11.4 22.1 22.1 23.2 0.32", "O 107 (In2Ga, was In2Ga2) 2.21 -3.30 -4.41 -4.22 -4.52 0.22", "O 124 (InGa2) 2.56 6.06 6.13 5.71 6.37 0.15", "O 137 (Ga3) 2.60 6.11 6.31 5.96 6.51 0.66", "In 2 (5 O) 2.71 -208 347 343 363 0.39", "O 132 (In2Ga2, was InGa2) 2.93 4.49 3.27 3.19 3.28 0.75", "O 90 (In2Ga2) 3.01 -2.39 -3.40 -3.38 -3.43 0.86", "O 159 (Ga3) 3.08 4.34 4.77 4.45 4.97 0.60", "O 77 (InGa2) 3.21 6.53 6.34 5.92 6.52 0.16", "Ga 38 (4 O, was 5 O) 3.48 -21.7 -30.4 -30.7 -31.7 0.92", "Ga 61 (6 O) 3.50 -14.0 -23.6 -24.1 -24.5 0.09", "O 136 (In2Ga) 3.51 5.22 4.91 4.51 5.18 0.48", "O 110 (In3Ga, was In2Ga) 3.57 4.94 2.64 2.44 -2.79 0.99", "O 149 (InGa2) 3.78 -4.42 -4.75 -4.55 -4.89 0.49", "Ga 35 (4 O) 3.80 15.9 15.5 15.5 15.9 0.83", "In 13 (5 O) 3.88 172 -215 -214 -226 0.79"]}, "run_times": ["r²SCAN ground state, with core levels and field gradients, in VASP, 2 runs (179 to 180 atoms): 533 to 676 s each on 16 vCPUs (AMD EPYC, Intel Xeon).", "LAK ground state, with core levels and field gradients, in VASP (179 atoms): 991 s on 16 vCPUs (AMD EPYC).", "HSE06 ground state, with core levels and field gradients, in VASP (179 atoms): 3,619 s on 16 vCPUs (AMD EPYC)."]}